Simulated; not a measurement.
{"formula": "SrTiO3", "space_group": "Pm-3m", "property": "point defect", "of": {"defect": "Cr on Sr's site"}, "method": {"name": "DD-RSH-CAM supercell at one k-point, with the atoms relaxed from where r²SCAN left them after a search in PBEsol, and corrected for its size", "program": "VASP 6.6.1, with our DFT code for the band gap and the permittivities, and pydefect 0.10.1 for the correction", "known_error": "Only four levels of V to Ni in semiconductors were checked, which were 0.5 eV from measured ones on average and up to 1.2; those tests had no relaxation in the hybrid. This method failed a later check on 3d metals on a host atom's site, though it would have passed without the cases in Ge. It missed 4 of 13 measured levels, and we allowed at most a fifth. With each missed one put at a band edge, it was off by 27% of the gap on average, and a guess of mid-gap by 28%. That leaves out 32 more, which it hadn't settled or hadn't been run for. Of the 8 in hosts other than Ge it missed 1, and was off by 19%, against that guess's 23%."}, "notes": ["Charges from +4 to 0 were calculated, in a supercell of 60 atoms whose images lie 9.6 Å apart. There, at one mean-value k-point, away from Γ, VASP relaxed 36 defect structures with PBEsol, and then, with r²SCAN, the best at each charge that the defect held. A relaxation stops, often at its first step in the second functional, once it is predicted to gain under 4 meV more in the first or 8 meV in the second, and that gain is counted. One that runs out of steps may have up to 50 meV left. The size correction (after Kumagai and Oba) uses a static permittivity taken as over 200. In our DFT code's perturbation theory with r²SCAN a polar vibration is imaginary, at 87i cm⁻¹, so the crystal has no static permittivity of its own, and that vibration is taken as real and very soft.", "Only the nearest neighbours are listed, so longer bonds may be left out.", "The remaining notes are on the crystal's structure and ground state.", "The gap in r²SCAN is typically 20 to 30% too narrow, by our tests."], "caution": "Some of these results are doubtful; see the notes after them.", "structure": {"cell": {"a": 3.907}, "sites": [["Sr", "1a", 0, 0, 0], ["Ti", "1b", 0.5, 0.5, 0.5], ["O", "3c", 0, 0.5, 0.5]], "relaxed_in": "r²SCAN", "starting_structure": "a measured one from the Crystallography Open Database"}, "values": {"host_band_gap_eV": 4.26, "stable_charges": [3, 1, 0], "further_charges_may_be_stable": true, "transition_levels": [{"charges": "+3/+1", "above_valence_band_eV": 0.92, "below_conduction_band_eV": 3.34}, {"charges": "+1/0", "above_valence_band_eV": 3.21, "below_conduction_band_eV": 1.05}]}, "ground_state": {"method": "r²SCAN", "program": "our DFT code", "energy_above_hull_meV_per_atom": 0, "magnetic_order": "none"}, "notes_on_the_results": {"notes": ["The perfect crystal gains by a distortion that a defect or a carrier set off in another calculation, so it is probably unstable at 0 K, and these numbers are for the undistorted form.", "VASP then relaxed the perfect cell and five of the defect's structures in DD-RSH-CAM, on the same lattice. The perfect cell's atoms hardly moved. The valence-band top is the perfect cell's highest level, moved by r²SCAN's step from its k-point to the true top, and the gap of 4.3 eV is DD-RSH-CAM's by our DFT code. DD-RSH-CAM's share of exact exchange falls from 100% at short range to 18% at long range, which is the inverse of the crystal's electronic permittivity, and is half way between at 0.3 Å. Where a band edge is made of d levels whose shell isn't full, DD-RSH-CAM's gap can be far too wide: by 1 to 3 eV in the monoxides from MnO to NiO (Liu et al., 2020, J. Phys.: Condens. Matter 32, 015502). In our tests it is 0.7 eV too wide in TiO₂, whose shell is empty, and in LiCoO₂, whose cobalt has no moment, it is 6.5 eV where HSE06 gives 4.2.", "With r²SCAN, VASP also ran the states that are stable or nearly so in a larger supercell, of 130 atoms whose images lie 12.4 Å apart, but not every run there finished and came to rest. So they all keep the first cell's energies.", "As the Fermi level rises through the gap, the defect's charge goes from +3 to +1, then 0. (+3/+1) lies 0.92 eV above the valence-band top and 3.34 eV below the conduction-band bottom. It takes more than one electron at once (negative U), and there the charge +2 lies 0.26 eV higher. (+1/0) lies 3.21 eV above the valence-band top and 1.05 eV below the conduction-band bottom. No negative state was found to be stable in the gap.", "Counting from the valence-band top, the study from r²SCAN's energies, in HSE06's gap of 3.3 eV, has (+4/+3) at 0.52 eV; (+3/+1) at 1.33 eV; (+1/0) at 3.07 eV. That puts (+4/+3) 2.82 eV, (+3/+1) 2.01 eV and (+1/0) 0.27 eV below HSE06's conduction-band bottom.", "At a charge of +3, with one unpaired electron and 74% of the atoms' spin on one Cr, it has 5 O at 1.51 to 1.86 Å, where Sr had 12 O at 2.76 Å (of which 7 O are now 3.13 to 3.84 Å away), and lies 1.2 Å off the site, and one O atom has moved 2.7 Å towards the defect's site. At a charge of +1, with three unpaired electrons and 97% of the atoms' spin on one Cr, it has 5 O at 1.87 to 2.02 Å, where Sr had 12 O at 2.76 Å (of which 7 O are now 3.18 to 3.78 Å away), and lies 1.1 Å off the site. At a charge of 0, with four unpaired electrons and 96% of the atoms' spin on one Cr, it has 5 O at 2.13 to 2.26 Å, where Sr had 12 O at 2.76 Å (of which 7 O are now 3.08 to 3.54 Å away), and lies 0.8 Å off the site.", "The defect's own relaxation in DD-RSH-CAM gained 0.20 eV at +4, 0.12 eV at +3, 0.12 eV at +2, 0.06 eV at +1 and 0.08 eV at 0.", "The following capture's numbers are only for information, and aren't settled, since one of its two states isn't counted as stable. At a charge of +3 the defect can capture an electron from the conduction-band bottom, which frees 3.08 eV. The atoms then rearrange, by 15.8 amu^½ Å in mass-weighted distance, and give 2.58 eV to phonons, so the emission peaks at 0.50 eV. Of that relaxation, 0.39 eV is the correction for the cell's size, mostly for the ions' polarisation beyond it. The motion and its forces are only those within the cell. An atom moves by 1.5 Å or more, so that distance is too long if a like site lies nearer. By the forces that set off that motion, the phonons' mean energy is 60 meV, and so the Huang–Rhys factor is 43. That makes the band 0.93 eV wide at half its height in the cold, and 1.02 eV at 300 K. The two states' parabolas cross 0.02 eV up, which is the classical barrier to capture without light. Any error in DD-RSH-CAM's gap passes into these energies. This capture is at the level (+3/+2), 1.18 eV above the valence-band top and 3.08 eV below the conduction-band bottom. That isn't among the levels above, since the state at a charge of +2 misses being stable by 0.26 eV where it comes nearest. In that state, with two unpaired electrons and 92% of the atoms' spin on one Cr, it has 5 O at 1.79 to 1.94 Å, where Sr had 12 O at 2.76 Å (of which 7 O are now 3.25 to 3.89 Å away), and lies 1.2 Å off the site.", "At a charge of +2 and 0 at least one starting structure didn't settle, or rearranged the whole cell, and is left out. Where Cr has a partly filled d or f shell, its levels are less sure, since its starting structures and spins come from semilocal functionals, and a hybrid too can misplace such a shell. No run was made at a negative charge, since the search stops where PBEsol shows no level of the defect's own for more electrons, so such a state isn't ruled out.", "The functionals r²SCAN, HSE06 and DD-RSH-CAM agree that this defect can turn positive (a donor level), but not on its charges: in r²SCAN and HSE06 it is stable at a charge of +4, +3, +1 and 0; in DD-RSH-CAM at +3, +1 and 0. A level counts here however deep it is, and needn't dope the crystal. Further charges may be stable in each. Of the levels that can be compared, (+3/+1) differs most: r²SCAN, HSE06 and DD-RSH-CAM put it 40%, 32% and 22% of the way up their gaps, and differ by 18% of the gap. These results aren't independent: each hybrid starts from r²SCAN's structures and spins and tries no other charge, and r²SCAN takes HSE06's band edges.", "Across a series of dopants on Sr's site in this crystal, r²SCAN, HSE06 and DD-RSH-CAM mostly agree on the trend of the levels that all three give as values. Among 10 dopants, 25 pairs of those levels have the same charges and lie at least 5% of the gap apart in some functional, and all three put 23 of these pairs in the same order. That leaves out any level that one of them doesn't settle, on which they may agree less. On whether a dopant can turn positive, negative, both or neither anywhere in the gap, they agree for 6 of the 7 whose stable charges all three give."]}, "run_times": {"this_property": ["Our DFT code, r²SCAN DFPT permittivity and Born charges with their ground state (5 atoms, 256 k-points, further k-points of its own for the field's response): 14 s on 4 vCPUs (Intel Xeon Platinum 8259CL).", "Our DFT code, RPA@r²SCAN dielectric matrix at one q-point with its ground state (5 atoms, 2×2×2 k-mesh, 535 empty bands, 150 eV screening cutoff): 4 s on 4 vCPUs (AMD EPYC).", "Our DFT code, DD-RSH-CAM single point (5 atoms, 128 k-points): 7 s on 16 vCPUs (AMD EPYC).", "Our DFT code, r²SCAN single point (5 atoms, 128 k-points): 6 s on 4 vCPUs (Intel Xeon Platinum 8259CL).", "Our DFT code, HSE06 single point (5 atoms, 128 k-points): 5 s on 16 vCPUs (AMD EPYC).", "Our DFT code, r²SCAN single point with band energies (5 atoms, 500 k-points, bands at 4 k-points): 4 s on 4 vCPUs (AMD EPYC).", "Our DFT code, r²SCAN DFPT Γ-point phonons, permittivity and Born charges with their ground state (5 atoms, 256 k-points, further k-points of its own for the field's response): 16 s on 4 vCPUs (Intel Xeon 6975P-C).", "pydefect, finite-size charge corrections, 35 runs: 2 to 4 s each on 4 vCPUs, summing to 87 s.", "Its runs, timed or not, include those on the perfect crystal, and the semilocal search for the defect's structures."]}}